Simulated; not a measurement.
{"formula": "Hf3ZrO8", "space_group": "I-42m", "property": "lattice thermal conductivity", "of": {"temperature_K": 600}, "method": {"name": "the phonons' Boltzmann equation with three-phonon, four-phonon and isotope scattering, and wave-like tunnelling between branches, on forces from r²SCAN", "program": "The DFT code, phono3py 4.13 and FourPhonon 1.3, with our own scripts for the force constants", "known_error": "In our tests near 300 K, some in PBEsol, crystals that were too anharmonic for this method or had imaginary modes came out at 0.3 to 4 times the measured value."}, "notes": ["The conductivity is the ordered model's. Scattering by disorder is left out, so the disordered alloy's may be several times lower, above all where it mixes unlike masses.", "Wavevectors q are in the reciprocal axes of the conventional cell.", "The values leave out spin–orbit coupling.", "The remaining notes are on the crystal's structure and ground state.", "The gap in r²SCAN is typically 20 to 30% too narrow, by our tests."], "caution": "Some of these results are doubtful; see the notes after them.", "structure": {"cell": {"a": 5.067, "c": 10.419}, "sites": [["Hf", "2a", 0, 0, 0], ["Hf", "4d", 0, 0.5, 0.25], ["Zr", "2b", 0, 0, 0.5], ["O", "8i", 0.2487, 0.2487, 0.0985], ["O", "8i", 0.2498, 0.2498, 0.3478]], "relaxed_in": "r²SCAN", "starting_structure": "an ordered model of a disordered alloy, made by putting other elements into a structure from the Materials Project or the Crystallography Open Database and relaxing it with the learned potential PET-OMat"}, "values": {"conductivity_W_per_m_K": null}, "ground_state": {"method": "r²SCAN", "program": "dft", "energy_above_hull_meV_per_atom": 43, "magnetic_order": "none"}, "notes_on_the_results": {"notes": ["The conductivity isn't settled, since at 600 K the calculated widths of its phonons are on average 15.4% of their frequencies, counting none as over 100%, and we trust this perturbation theory only up to 8%. The fitted force constants give no imaginary phonon.", "The solution itself came to 2.12 W/(m K), as a mean over directions. That and the figures below may be far off, and count as no values. In our tests, crystals that were too anharmonic mostly came out at 0.4 to 0.9 times their measured conductivities, but CuI at 4 times. The force constants were fitted to the forces in 118 randomly displaced supercells, with Born charges found by perturbation theory with r²SCAN.", "By direction, the solution came to 2.18 W/(m K) in the plane of a and b, and 2.02 along c.", "The heat capacity is 3.43 MJ/(m³ K). In displacements as large as classical thermal motion's, the cubic forces are 17% of the harmonic ones. The strongest bonds set that figure, which says little of a loosely held atom. Over all the modes, most of which carry little heat, the phonons' widths are on average 15.4% of their frequencies. Four-phonon collisions make 22% of the scattering of those that carry the heat.", "Half of the heat is carried by phonons below 254 cm⁻¹, and nine tenths below 549, in a spectrum that reaches 730. Half is carried by free paths of over 0.54 nm, in modes that hold 15% of the heat capacity. Half is carried by phonons that are faster than 3.5 km/s, and half by those that live longer than 0.13 ps. These medians follow whichever modes still carry the heat, so more scattering can raise them.", "By frequency, in steps of 100 cm⁻¹ from zero, the shares of the heat are 29, 14, 13, 16, 12 and 12%, with 5% above 600. By branch, counted from the lowest at each wavevector, the first 6 carry 8, 13, 5, 2, 3 and 3%, and the other 30 together 67%.", "These are the 8 modes with the largest shares of the heat on this mesh of 810 wavevectors, each with its number of equivalent wavevectors, its frequency, speed and lifetime, and their joint share: branch 2 at q = (1/9, 0, 1/5), ×8, 36 cm⁻¹, 4.4 km/s, 2.6 ps, 2.0%; branch 2 at q = (1/9, 1/9, 1/5), ×8, 39 cm⁻¹, 4.5 km/s, 1.9 ps, 1.4%; branch 1 at q = (2/9, 1/9, 1/5), ×16, 48 cm⁻¹, 4.0 km/s, 1.2 ps, 1.3%; branch 3 at q = (1/9, 0, 1/5), ×8, 52 cm⁻¹, 6.0 km/s, 0.58 ps, 0.9%; branch 3 at q = (1/9, 0, 0), ×4, 52 cm⁻¹, 6.8 km/s, 0.72 ps, 0.9%; branch 3 at q = (0, 0, 1/5), ×2, 36 cm⁻¹, 5.7 km/s, 2.2 ps, 0.7%; branch 2 at q = (2/9, 0, 1/5), ×8, 45 cm⁻¹, 4.2 km/s, 1.2 ps, 0.7%; branch 1 at q = (1/9, 0, 1/5), ×8, 21 cm⁻¹, 2.3 km/s, 1.9 ps, 0.5%. The modes nearest Γ also stand for the longer waves that the mesh misses, so their shares, and those of the lowest frequencies, depend on the mesh. The four-phonon rates are sampled at random, so the lifetime and share of a mode that is scattered mostly that way can be far off.", "It would be 22% higher without four-phonon scattering, the same with one isotope of each element, and 2% lower by relaxation times, which treat every collision as resisting the flow. Tunnelling between modes gives 46% of it, or 0.97 W/(m K), which is left out of the shares of the heat above. Tunnelling isn't calculated again for any figure in grains, with one isotope or without four-phonon scattering. In grains of 100 nm, whose walls scatter every phonon, it is 2.11 W/(m K), or 100% as much.", "At 600 K its phonons are strongly damped. Heat then also shifts their frequencies, which is left out, and can change the value by a third or more.", "A separate calculation of its harmonic spectrum, by frozen waves, found no imaginary mode at its own wavevectors."]}, "run_times": {"this_property": ["Drawing of randomly displaced supercells: 2 s on 4 vCPUs (AMD EPYC).", "r²SCAN single point, 38 runs: from 9 s (60 atoms, 2×2×2 k-mesh) to 20 s (60 atoms, 12 k-points) on 16 vCPUs (AMD EPYC), summing to 8.5 min.", "r²SCAN single point, 84 runs: from 11 s (36 atoms, 6 k-points) to 35 s (60 atoms, 6 k-points) on 4 vCPUs (AMD EPYC), summing to 33 min.", "r²SCAN DFPT permittivity and Born charges with their ground state (12 atoms, 75 k-points, 75-point k-mesh for the density and further k-points of its own for the field's response): 15 s on 4 vCPUs (AMD EPYC).", "phono3py and FourPhonon, phonon Boltzmann transport with three-phonon scattering and randomly sampled four-phonon processes, after a fit of force constants to given forces (12 atoms, 810 three-phonon q-points): 4.1 min on 16 vCPUs (Intel Xeon).", "Together these used 5.6 vCPU-hours."]}}